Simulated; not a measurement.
{"formula": "Ba4GeP4", "space_group": "P4_2/nmc", "property": "spin–orbit splittings at the band edges", "method": {"name": "r²SCAN with spin–orbit coupling", "program": "dft", "known_error": "In our tests on 11 semiconductors with no atom heavier than tellurium, r²SCAN's split-off energies were typically 5% under the measured ones (in Carrier and Wei, arXiv:cond-mat/0403409), while its gaps are usually too narrow, and its spin splittings have had only one test against measurement (Sakano et al., arXiv:1205.3005)."}, "notes": ["The bands, and so the gap, were made self-consistent with spin–orbit coupling, with no atom moved.", "The crystal has an inversion, which with time reversal keeps every level twofold, so no band's spins are split.", "Coordinates of k are in the reciprocal axes of the conventional cell."], "caution": "The crystal's structure or ground state is in some doubt; see the notes after the results.", "structure": {"origin_choice": 2, "cell": {"a": 9.17, "c": 6.686}, "sites": [["Ba", "8g", 0.25, 0.019, 0.5682], ["Ge", "2a", 0.75, 0.25, 0.75], ["P", "8g", 0.25, 0.5322, 0.0547]], "relaxed_in": "r²SCAN+rVV10", "starting_structure": "a calculated one from the Alexandria database"}, "values": {"r²SCAN_gap_without_the_coupling_eV": 0.58, "r²SCAN_gap_with_the_coupling_eV": 0.56, "valence_top_at": "Γ", "conduction_bottom_at": "near k = (0, 0, 0.25)", "valence_spin_splitting_meV": 0, "valence_spin_splitting_coefficient_α_eV_Å": 0, "conduction_spin_splitting_meV": 0, "conduction_spin_splitting_coefficient_α_eV_Å": 0}, "ground_state": {"method": "r²SCAN+rVV10", "program": "dft", "energy_above_hull_meV_per_atom": 31, "magnetic_order": "none"}, "notes_on_the_results": {"notes": ["Without the coupling, neither edge is a threefold level that lies clear of the other bands, so no split-off energy is given.", "The remaining notes are on the crystal's structure and ground state.", "The crystal lies 31 meV per atom above another structure of this formula, one from the Materials Project in space group P-43n.", "At its size, the gap in r²SCAN+rVV10 is typically 20 to 40% too narrow, by our tests, and can be under half the real one."]}, "run_times": {"this_property": ["r²SCAN single point, 2 runs (18 atoms): 11 s (16 k-points) and 16 s (72 k-points) on 4 vCPUs (AMD EPYC).", "r²SCAN single point with band energies, 2 runs (18 atoms, 54 k-points): 8 s (bands at 14 k-points) and 12 s (bands at 48 k-points) on 16 vCPUs (AMD EPYC).", "r²SCAN+SOC single point with band energies (18 atoms, 36 k-points, with a search for the band edges over many further k-points): 33 s on 16 vCPUs (AMD EPYC).", "Together these used 16 vCPU-minutes."]}}